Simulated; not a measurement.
{"formula": "K2NHS2O6", "space_group": "C2/c", "property": "large polarons", "method": {"name": "r²SCAN, by Fröhlich's model and Feynman's solution of it, from the band masses, the Born charges and the vibrations at Γ", "program": "dft", "known_error": "In our tests on six simple semiconductors and halides, the electrons' coupling lay within 20% of the value that follows from measurements in five (listed by Devreese, arXiv:cond-mat/0004497) and was half of it in CuCl (whose measured phonon we took from memory), and holes, edges of d or f bands and compounds of Pb, Bi or Po weren't tested."}, "notes": ["Masses are in electron masses, at the polar phonons' energy from each band edge, and α is the Fröhlich coupling. The model leaves out short-range forces, which can trap a carrier whatever its α.", "Here k is in the reciprocal vectors of the cell that is given.", "The remaining notes are on the crystal's structure and ground state.", "A real form can lie above another if it is made at high pressure or temperature. DFT can also misrank two forms, as r²SCAN puts rutile above anatase, and hcp Co above bcc.", "The gap in r²SCAN is typically 20 to 30% too narrow, by our tests."], "caution": "Some of these results are doubtful; see the notes after them.", "values": {"electron_frohlich_coupling": null, "electron_polaron_binding_meV": null, "electron_polaron_mass_m_e": null, "hole_frohlich_coupling": null, "hole_polaron_binding_meV": null, "hole_polaron_mass_m_e": null, "mean_longitudinal_polar_phonon_meV": null}, "structure": {"cell": {"a": 12.408, "b": 7.608, "c": 7.069, "beta": 89.83}, "sites": [["K", "8f", 0.1568, 0.1355, 0.3615], ["N", "4e", 0, 0.5797, 0.25], ["H", "4e", 0, 0.4467, 0.25], ["S", "8f", 0.0996, 0.3245, 0.8674], ["O", "8f", 0.0536, 0.2351, 0.032], ["O", "8f", 0.1481, 0.1983, 0.7369], ["O", "8f", 0.1694, 0.4714, 0.9136]], "relaxed_in": "r²SCAN", "starting_structure": "a measured one from the Crystallography Open Database"}, "ground_state": {"method": "r²SCAN", "program": "dft", "energy_above_hull_meV_per_atom": 55, "magnetic_order": "none"}, "notes_on_the_results": {"notes": ["A vibration at Γ is imaginary, at 399i cm⁻¹, so the crystal would distort. That vibration's kinetic energy is 85% H and 11% N.", "ε∞ is 2.32. What follows is for the undistorted crystal, and leaves out any vibration that stays imaginary with the long wave's own field. By the others, 1/ε∞ − 1/ε₀, as a mean over directions, is 0.276. The longitudinal polar modes that screen most lie between 16 and 156 meV. One mean stands for them only roughly. Of all this, only ε∞ counts as a value.", "Electrons, at Γ: the conductivity mass is 0.55, and α uses ⟨√m⟩² = 0.55. Summed over the polar modes, α is 4.40, and with a mean phonon of 35 meV the length √(ħ/2mω) is 14.0 Å. The polaron is bound by 165 meV, and its mass is 1.6. None of these numbers for the electrons counts as a value, since the crystal would distort.", "Holes, at the zone-boundary point k = (1, 0, 0): the conductivity mass is 10, and α uses ⟨√m⟩² = 12. Summed over the polar modes, α is 20.54, and with a mean phonon of 35 meV the length √(ħ/2mω) is 3.1 Å. The polaron is bound by 1640 meV, and its mass is 52000. With the band's anisotropy, the coupling is taken to add to the polaron's mass as α = 22.97 would in a round band. By direction and band, the masses run from about 5.0 to 20 or more, so one mass stands for them only roughly. The polaron's binding and mass are unsure, since so strongly coupled a carrier may well trap itself and hop, which a large polaron's model doesn't describe. None of these numbers for the holes counts as a value, since the crystal would distort.", "The remaining notes are on the crystal's structure and ground state.", "Another structure of this formula, one from the Materials Project in space group Cc, lies 7 meV per atom below the crystal."]}, "run_times": {"this_property": ["r²SCAN DFPT Γ-point phonons, permittivity and Born charges with their ground state (24 atoms, 30 k-points, further k-points of its own for the field's response): 54 s on 16 vCPUs (AMD EPYC).", "r²SCAN single point with band energies, 2 runs (24 atoms, 30 k-points, bands at 105 k-points): 17 to 18 s each on 16 vCPUs (AMD EPYC).", "Together these used 24 vCPU-minutes."]}}